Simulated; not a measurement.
{"formula": "K2Ca2IrO6", "space_group": "C2/m", "property": "effective masses", "method": {"name": "r²SCAN without spin–orbit coupling or phonons, as the bare bands' conductivity masses, averaged over each edge's carriers at 300 K", "program": "The DFT code and BoltzTraP2 26.3.1"}, "notes": ["A carrier's mass is the harmonic mean over directions.", "The distance to the next band is the least at one k-point, among the states within 0.1 eV of the edge.", "Spin–orbit coupling on its heavy atoms can change the masses markedly.", "The moments are held in their order, which a real crystal may have lost at 300 K. Another order, even of nearly the same energy, can halve or double a heavy mass.", "Values are capped at 50 mₑ. A heavier mass is only rough, and the interpolation's noise can make it far too light.", "The remaining notes are on the crystal's structure and ground state.", "With spin–orbit coupling a gap in r²SCAN is usually too narrow, so it needn't be nearer the real one than the gap without.", "The magnetic orders were compared without spin–orbit coupling, which is strong on Ir, and can change which is lowest.", "r²SCAN can choose the wrong magnetic order, or give one to a crystal that really has none."], "caution": "Some of these results are doubtful; see the notes after them.", "values": {"electron_mass_mₑ": 8.8, "electron_masses_by_direction_mₑ": {"along a": 3.0, "along b": "over 50", "normal to the ab plane": "over 50"}, "electron_density_of_states_mass_mₑ": 18, "effective_density_of_conduction_states_at_300_K_per_cm3": 1.8e+21, "distance_to_the_next_conduction_band_of_its_spin_eV": 0.0, "hole_mass_mₑ": 12, "hole_masses_by_direction_mₑ": {"along a": 4.8, "along b": 43, "normal to the ab plane": "over 50"}, "hole_density_of_states_mass_mₑ": 15, "effective_density_of_valence_states_at_300_K_per_cm3": 1.4e+21, "distance_to_the_next_valence_band_of_its_spin_eV": 0.0}, "structure": {"cell": {"a": 5.801, "b": 9.75, "c": 6.47, "beta": 107.09}, "sites": [["K", "4g", 0, 0.1699, 0], ["Ca", "4h", 0, 0.3366, 0.5], ["Ir", "2c", 0, 0, 0.5], ["O", "4i", 0.2194, 0, 0.3216], ["O", "8j", 0.1985, 0.1445, 0.6758]], "relaxed_in": "r²SCAN", "starting_structure": "a calculated one from the Alexandria database"}, "ground_state": {"method": "r²SCAN", "program": "dft", "energy_above_hull_meV_per_atom": 7, "magnetic_order": "antiferromagnetic"}, "notes_on_the_results": {"notes": ["Electrons: 3.05 mₑ along a, 82 along b and 670 normal to the ab plane, with a harmonic mean of 8.79. Their density-of-states mass, with all bands and valleys, is 17.6 mₑ. At the edge's own wavevector, the next band of its spin lies 0.14 eV higher. Among the states within 0.1 eV of the edge, that vertical distance falls to zero.", "Holes: 4.79 mₑ along a, 42.6 along b and 78 normal to the ab plane, with a harmonic mean of 12.3. Their density-of-states mass, with all bands and valleys, is 14.8 mₑ. At the edge's own wavevector, the next band of its spin lies 0.06 eV lower. Among the states within 0.1 eV of the edge, that vertical distance falls to zero.", "The gap of these bands, 1.21 eV, is well under HSE06's, 2.44, so their edges may be other states than the real ones, or have other shapes.", "The magnetic cell is twice as large as the crystal's primitive cell. That folds the bands, so the next band can be the same one, brought from another wavevector.", "The remaining notes are on the crystal's structure and ground state.", "Without a U, the gap in r²SCAN of a compound with moments on an open d shell can be several times too narrow."], "on_the_method": {"known_error": "We have no test on magnets or on bands as narrow as its electrons' and holes', whose masses depend strongly on the functional, and whose real carriers often hop as small polarons."}}, "run_times": {"this_property": ["r²SCAN single point with band energies, 5 runs (22 atoms, 120 k-points, spin-polarised): from 21 s (bands at 55 k-points) to 69 s (bands at 290 k-points) on 16 vCPUs (Intel Xeon), summing to 4.1 min.", "BoltzTraP2, band interpolation and Boltzmann transport (22 atoms, 12 bands, 495 irreducible k-points): 7 s on 4 vCPUs (AMD EPYC).", "Together these used 66 vCPU-minutes."]}}